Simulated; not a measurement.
{"formula": "AcNi3Cu2", "space_group": "P6/mmm", "property": "electric field gradients and quadrupole couplings", "method": {"name": "r²SCAN", "program": "our DFT code", "known_error": "In our tests on 74 crystals, 83 quadrupole couplings of various elements lay typically 10% from the measured ones, and within 25% four times in five, though small ones can be far off."}, "notes": ["The gradients are for atoms at rest. Vzz is the tensor's principal value of largest size. A coupling is the size of eQVzz/h, for the isotope's tabulated quadrupole moment Q (Stone, IAEA, INDC(NDS)-0833, 2021).", "The gradient at Ni is less sure than the known error says. In our repeats of gradients over 0.3 × 10²¹ V/m² that passed our other checks, our DFT code's and VASP's sizes differed by over a quarter at 17 of 48 sites of Ni and 12 of 44 of Ir, against 4% of all others.", "We haven't compared a gradient at Ac with measurement, so the known error doesn't cover it.", "The values leave out spin–orbit coupling."], "caution": "Some of these results are doubtful; see the notes after them.", "structure": {"cell": {"a": 5.157, "c": 3.922}, "sites": [["Ac", "1a", 0, 0, 0], ["Ni", "3g", 0.5, 0, 0.5], ["Cu", "2c", "1/3", "2/3", 0]], "relaxed_in": "r²SCAN", "starting_structure": "a calculated one from the Alexandria database"}, "values": {"sites": {"Ac": {"Vzz_1e21_V_per_m2": 21.4, "asymmetry": 0.0}, "Ni": {"Vzz_1e21_V_per_m2": -3.75, "asymmetry": 0.71, "isotope": "61Ni", "quadrupole_coupling_size_MHz": 14.7, "highest_NQR_line_MHz": 7.93}, "Cu": {"Vzz_1e21_V_per_m2": -6.48, "asymmetry": 0.0, "Vzz_axis": "along c", "isotope": "63Cu", "quadrupole_coupling_size_MHz": 34.5, "highest_NQR_line_MHz": 17.2}}}, "ground_state": {"method": "r²SCAN", "program": "our DFT code", "energy_above_hull_meV_per_atom": 0, "magnetic_order": "none"}, "notes_on_the_results": {"notes": ["By Löwdin's projections, Cu's d orbitals hold 9.70 electrons, and dxy + dx²−y² − (dxz + dyz)/2 − dz² is +0.02, with z along the axis of Vzz. These counts move charge from anions to cations, so they compare only between sites with like neighbours, and to about 0.03 electron. A positive imbalance makes Vzz more positive, but uneven p orbitals, which aren't counted, often outweigh it.", "At Ac and Ni, a coarser mesh of k-points may change the gradient by up to a quarter, or by 0.04 × 10²¹ V/m² where it is small."]}, "run_times": {"this_property": ["Our DFT code, r²SCAN single point with electric field gradients, 2 runs (6 atoms): 48 s (2,352 k-points) and 81 s (5,376 k-points) on 4 vCPUs (Intel Xeon).", "Our DFT code, r²SCAN single point (6 atoms, 1,300 k-points): 41 s on 4 vCPUs (Intel Xeon).", "Together these used 11 vCPU-minutes."]}}